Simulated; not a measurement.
{"formula": "MgSiP2", "space_group": "I-42d", "property": "point defect", "of": {"defect": "interstitial Si"}, "method": {"name": "r²SCAN supercell at one k-point, searched from several starting structures in PBEsol, corrected for its size, and set against HSE06's band edges", "program": "VASP 6.6.1, with our DFT code for the band edges and the permittivity, and pydefect 0.10.1 for the correction", "known_error": "This sort of defect wasn't checked systematically, but donors' levels deeper than 0.1 eV were 0.4 eV from measured ones on average, and anion vacancies' 0.6 eV; formation energies were 0.5 eV off for Schottky and Frenkel pairs, nearly all in halides, and a like calculation of neutral oxygen vacancies was 0.8 eV off."}, "notes": ["Charges from +4 to 0 were calculated, in a supercell of 48 atoms whose images lie 10.4 Å apart. There, at one mean-value k-point, away from Γ, VASP relaxed 31 defect structures with PBEsol, and then, with r²SCAN, the best at each charge that the defect held. A relaxation stops, often at its first step in the second functional, once it is predicted to gain under 4 meV more in the first or 8 meV in the second, and that gain is counted. One that runs out of steps may have up to 50 meV left. The size correction (after Kumagai and Oba) uses a static permittivity of 10.0 to 10.4 by axis.", "The remaining notes are on the crystal's structure and ground state.", "The gap in r²SCAN is typically 20 to 30% too narrow, by our tests."], "structure": {"cell": {"a": 5.722, "c": 10.192}, "sites": [["Mg", "4a", 0, 0, 0], ["Si", "4b", 0, 0, 0.5], ["P", "8d", 0.2927, 0.25, 0.125]], "relaxed_in": "r²SCAN", "starting_structure": "a calculated one from the Open Quantum Materials Database"}, "values": {"host_band_gap_eV": 2.0, "stable_charges": [4, 2, 0], "further_charges_may_be_stable": true, "transition_levels": [{"charges": "+4/+2", "above_valence_band_eV": 0.43, "below_conduction_band_eV": 1.57}, {"charges": "+2/0", "above_valence_band_eV": 0.92, "below_conduction_band_eV": 1.08}], "formation_energy_with_fermi_level_at_valence_band_top_eV": {"+4": 0.64, "+3": 1.18, "+2": 1.5, "+1": 2.43, "0": 3.34}, "formation_energy_with_fermi_level_in_mid_gap_eV": 3.34, "growth_for_these_energies": {"favours_the_defect": "most", "chemical_potentials_from_elements_at_0_K_eV": {"Si": 0.0}, "in_equilibrium_with": ["elemental Si"]}, "opposite_growth": {"chemical_potentials_from_elements_at_0_K_eV": {"Si": -0.48}, "in_equilibrium_with": ["solid Mg₃P₂ from the Materials Project", "solid MgP₄ from the Materials Project"], "adds_to_formation_energy_eV": 0.48}, "capture_of_a_carrier": {"charge_before": 2, "captures": "electron", "zero_phonon_line_eV": 1.07, "relaxation_energy_eV": 0.61, "mean_phonon_energy_meV": 19, "huang_rhys_factor": 32.3, "classical_barrier_to_nonradiative_capture_eV": 0.09, "emission_peak_if_radiative_eV": 0.46, "emission_width_at_300_K_eV": 0.43}}, "ground_state": {"method": "r²SCAN", "program": "our DFT code", "energy_above_hull_meV_per_atom": 0, "magnetic_order": "none"}, "notes_on_the_results": {"notes": ["Aligned by the mean electrostatic potential, HSE06's valence-band top lies 0.31 eV below r²SCAN's, and its conduction-band bottom 0.06 eV above r²SCAN's, whose gap is 1.62 eV with the supercell's settings. Unless it is said below, a deep level stays put while those edges move, so its depth changes by that edge's shift.", "The level (+4/+2) takes more than one electron at once (negative U), and there the charge +3 lies 0.11 eV higher. The level (+2/0) takes more than one electron at once, but there the charge +1 lies 0.01 eV higher, so near that a negative U isn't shown.", "At a charge of +2, it has 6 P at 2.54 to 3.01 Å, 2 Mg at 2.64 to 2.67 Å and 2 Si at 2.73 Å. At a charge of +4, it has 4 P at 2.33 to 2.40 Å, and one Mg atom has moved 3.0 Å away from it. At a charge of 0, it has 2 P at 2.19 to 2.46 Å and 1 Si at 2.23 Å, and one P atom has moved 0.8 Å off its site.", "At a charge of +2 the defect can capture an electron from the conduction-band bottom, which frees 1.07 eV. The atoms then move, by 9.8 amu^½ Å in mass-weighted distance, and give 0.61 eV to phonons, so the emission peaks at 0.46 eV. Of that relaxation, 0.06 eV is the correction for the cell's size, mostly for the ions' polarisation beyond it. The motion and its forces are only those within the cell. By the forces that set off that motion, the phonons' mean energy is 19 meV, and so the Huang–Rhys factor is 32. That makes the band 0.25 eV wide at half its height in the cold, and 0.43 eV at 300 K. The two states' parabolas cross 0.09 eV up, which is the classical barrier to capture without light. Any error in HSE06's gap passes into these energies. This capture is at the level (+2/+1), 0.93 eV above the valence-band top and 1.07 eV below the conduction-band bottom. That isn't among the levels above, since the state at a charge of +1 misses being stable by 0.01 eV where it comes nearest. In that state, with one unpaired electron and 45% of the atoms' spin on one Si, it has 3 P at 2.22 to 2.50 Å and 1 Si at 2.64 Å, and one Si atom has moved 1.2 Å away from it. Stiff modes rule the phonons' mean energy, so the Huang–Rhys factor is a lower bound. In our tests in GaN, this method's emission peaks were 0.15 to 0.9 eV too low.", "No run was made at a negative charge, since the search stops where PBEsol shows no level of the defect's own for more electrons, so such a state isn't ruled out. At charges of +4, +2 and 0, ten of the structures began with this Si exchanged with a nearby Mg. Low-lying results were relaxed at neighbouring charges too. At least one of those runs didn't settle, or rearranged the whole cell, and is left out. The promising ones were relaxed with r²SCAN too, and were to count only where they lay over 0.05 eV below the best other structure. In VASP's runs with r²SCAN, those led to a lower structure than the rest of the search did, by 0.62 eV at +4. At +4 this Si has taken the place of one Mg, and lies 0.09 Å from that site. So the defect is there really Si on Mg's site, with an interstitial Mg 3.06 Å away. At +4 that Mg has 4 P at 2.39 to 2.48 Å, 2 Mg at 2.87 to 2.91 Å and 1 Si at 2.91 Å. No barrier between the forms was calculated, so a higher one may persist, with other levels. Not every stable charge has that form, and a level between two forms holds only in equilibrium, since the atoms have to change places. At +3 a structure with this Si on Mg's site and one with it as an ordinary interstitial are about equally low, so which of them the defect takes is uncertain. Once this Si has the site of one Mg, and that atom lies about 4.2 Å away or more, the two are taken as separate defects, and aren't counted here. Those may together cost less.", "Where this defect's charge is +4, an atom has left its site, or a carrier lies some way off, so the defect has no clear centre. The size correction's point charge is then put at whichever of several places, among the defect's parts, makes the correction largest. One point charge describes so extended a defect only roughly, so that energy and its levels are less sure.", "The size correction reaches 3.5 eV, so the energy at a charge of +4 and +3 is less sure. Each charge's spin was chosen in PBEsol, at a k-point that splits degenerate levels, so a higher one may be the true one. Only its likeliest places were calculated, so a lower one may have been missed. Only the nearest neighbours are listed, so longer bonds may be left out."]}, "run_times": {"this_property": ["Our DFT code, r²SCAN single point (8 atoms, 75 k-points): 5 s on 4 vCPUs (AMD EPYC).", "Our DFT code, HSE06 single point with band energies (8 atoms, 75 k-points, bands at 4 k-points): 31 s on 16 vCPUs (AMD EPYC).", "Our DFT code, r²SCAN single point with band energies (8 atoms, 5×5×5 k-mesh, bands at 4 k-points): 7 s on 4 vCPUs (AMD EPYC).", "Our DFT code, r²SCAN DFPT Γ-point phonons, permittivity and Born charges with their ground state (8 atoms, 5×5×5 k-mesh, 5×5×5 k-mesh for the density and further k-points of its own for the field's response): 1.8 min on 4 vCPUs (Intel Xeon).", "pydefect, finite-size charge corrections, 29 runs: 2 to 4 s each on 4 vCPUs, summing to 67 s.", "Its runs, timed or not, include those on the perfect crystal, and any on an element, but not those behind its hull of competing phases."]}}